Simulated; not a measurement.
{"formula": "Mn2RuAs", "space_group": "F-43m", "property": "magnetocrystalline anisotropy and orbital moments", "method": {"name": "r²SCAN with spin–orbit coupling, in the projected form, by second variation, summed by tetrahedra", "program": "dft", "known_error": "On 20 ferromagnetic metals in our tests, given their measured structures and orders, it had the measured easy direction for 16 and the anisotropy constant within a factor of two for 10, but another order can reverse its sign. r²SCAN has no unique form for spins that can tilt. On 60 random magnets with small cells, in the DFT code but with smearing, older PAW data and coarser k-meshes, the spin–orbit part in its multicollinear form, which we trust less, differed from the projected form's by a median of 21%, and had the other sign for 6. In the projected form, second variation came within 10% of self-consistent runs for 56 of the 58 of those that had both."}, "notes": ["In the calculated order, spins are opposed in 3/4 of the Mn1–Mn2 pairs at 2.62 Å. An element's sites are numbered as they come in the structure. The real crystal's pattern can be another.", "The anisotropy is for 0 K, and includes the dipolar energy. We haven't tested the orbital moments against measurements.", "The remaining notes are on the crystal's structure and ground state.", "r²SCAN can give a metal moments that are too large, or that the real one lacks, and can choose the wrong order.", "r²SCAN's large moments on Mn made several metals' volumes over 5% too large in our tests."], "caution": "The crystal's structure or ground state is in some doubt; see the notes after the results.", "values": {"anisotropy_constant_MJ_per_m3": 4.32, "anisotropy_energy_meV_per_magnetic_atom": 0.75, "easy_axis": "[1 −1 1]", "direction_is_clear_of_the_k_point_error": true, "orbital_moments_μB": {"spins along [1 −1 1]": {"Mn1": 0.02, "Mn2": 0.025, "Ru": -0.044, "As": -0.002}, "spins along [110]": {"Mn1": 0.018, "Mn2": 0.029, "Ru": 0.008, "As": 0.0}}}, "structure": {"cell": {"a": 6.047}, "sites": [["Mn", "4a", 0, 0, 0], ["Mn", "4c", 0.25, 0.25, 0.25], ["Ru", "4b", 0.5, 0.5, 0.5], ["As", "4d", 0.75, 0.75, 0.75]], "relaxed_in": "r²SCAN", "starting_structure": "a calculated one from the Open Quantum Materials Database"}, "ground_state": {"method": "r²SCAN", "program": "dft", "energy_above_hull_meV_per_atom": 194, "magnetic_order": "antiferromagnetic"}, "notes_on_the_results": {"notes": ["Spin–orbit coupling is added to the collinear state by second variation. In r²SCAN the spin moments within atomic spheres are Mn1 ±3.53, Mn2 ±3.54, Ru ±0.21 μB.", "The easy axis is [1 −1 1]. Spins at right angles to it, along [110], cost 0.75 meV per magnetic atom more, so K = 4.32 MJ/m³, to within about 0.18 from the k-points and how they are summed. The order has less symmetry than the crystal, and this is for the domain whose spins are reversed by the shortest step along [101] and kept by that along [011].", "In meV per magnetic atom, the energy along [110] less that along [1 −1 1] is made of +0.62 from spin–orbit coupling in second variation with smearing, +0.06 from removing the smearing and +0.06 from the dipolar fields between the atoms (without a sample's shape). Half the change in each element's spin–orbit energy is Mn +0.00, Ru +0.64, As −0.05. That splits what two elements cause together equally between them, and would add up to the first part if second order were exact.", "Orbital moments are means over a site's atoms, projected on orthogonalised (Löwdin) atomic orbitals, in second variation, and positive where parallel to the atom's spin.", "The dipolar part is summed over the spin density of the run without spin–orbit coupling. It leaves out each atom's field on itself, taking an atom to be all the points that lie nearest to it.", "In its projected form, r²SCAN sees the spin density only along the direction that is being tested, so a tilt of the spins away from that direction has no exchange field.", "The finest k-mesh has 3,136 points. The directions' energies are summed on it by tetrahedra, which have no smearing but converge more slowly with the k-mesh. The density, the spin and orbital moments and the elements' shares have a Gaussian smearing of 0.1 eV. The PAW data and the cutoff, of 528 eV, are the defaults of the DFT code.", "The remaining notes are on the crystal's structure and ground state.", "In its magnetic order, a distortion shifts atoms by up to 0.04 Å, which is averaged out in the structure that is given."]}, "run_times": {"this_property": ["r²SCAN single point (8 atoms, 392 k-points, spin-polarised): 12 s on 4 vCPUs (Intel Xeon).", "NumPy and SciPy, dipolar sum over the spin density: 2 s on 4 vCPUs (Intel Xeon).", "r²SCAN single point with force-theorem magnetic anisotropy, continued from the converged state, 2 runs (8 atoms, 392 k-points, spin-polarised): 48 s and 3.0 min (3,136-point k-mesh for the non-self-consistent bands) on 4 vCPUs (Intel Xeon).", "Together these used 16 vCPU-minutes."]}}